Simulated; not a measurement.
{"formula": "BaNiCr2O8", "space_group": "R-3", "property": "lattice thermal conductivity", "of": {"temperature_K": 300}, "method": {"name": "the phonons' Boltzmann equation with three-phonon, four-phonon and isotope scattering but none by spins, and wave-like tunnelling between branches, on forces from r²SCAN+U", "program": "The DFT code, phono3py 4.13 and FourPhonon 1.3, with our own scripts for the force constants", "known_error": "In our test of r²SCAN near 300 K on 44 crystals that are bonded in three dimensions, it lay typically 13% above single crystals' measured values and 50% above polycrystals', and one in ten was off by a factor of 2. None of those was a metal or a magnet, or held hydrogen."}, "notes": ["The crystal is taken as perfectly ordered, and any mixing of its elements on one kind of site, as in a solid solution, would usually lower the conductivity, and greatly if their masses differ widely.", "The conductivity is a mean over directions, for the perfect lattice as it is at 0 K, whether or not that survives to this temperature.", "The force constants were fitted to the forces in 118 randomly displaced supercells, with Born charges found by perturbation theory with PBEsol+U, on the crystal as relaxed in that, with a U of 2.8 eV on Cr and 6.2 eV on Ni.", "The forces are those of the ferromagnetic state that was calculated, at 0 K. Heat that the spins carry is left out, and so is their scattering of phonons. That scattering would lower the lattice's part, above all where the spins are disordered. In our test at 300 K, MnF₂, MnO and MnTe, and NiO and Fe₂O₃ with a U, came out at 0.7 to 1.4 times their measured conductivities, but Cr₂O₃ at 3.4 times.", "The strongest bonds set the cubic forces' share, which says little of a loosely held atom.", "The carriers' medians are weighted by the heat that each mode carries, and that of the free path needn't be the product of the other two. These medians follow whichever modes still carry the heat, so more scattering can raise them.", "Branches are counted from the lowest at each wavevector.", "The phonons' mesh has 729 wavevectors, and a listed mode's share of the heat is that of all its equivalent wavevectors together. The modes nearest Γ also stand for the longer waves that the mesh misses, so their shares, and those of the lowest frequencies, depend on the mesh.", "Tunnelling between branches is in the conductivity, and is left out of the shares of the heat and of the medians.", "An element's sites are numbered in the order in which the structure lists them.", "The heat capacity and the diffusivity too are the vibrations' alone.", "Wavevectors q are in the reciprocal axes of the conventional cell.", "The remaining notes are on the crystal's structure and ground state.", "In our tests on oxides of divalent Mn or Ni, the gap in r²SCAN with a U was mostly too narrow, by up to 1.8 eV.", "r²SCAN+U can choose the wrong magnetic order, or give one to a crystal that really has none."], "caution": "The crystal's structure or ground state is in some doubt; see the notes after the results.", "structure": {"cell": {"a": 5.009, "c": 21.837}, "sites": [["Ba", "3a", 0, 0, 0], ["Ni", "3b", 0, 0, 0.5], ["Cr", "6c", 0, 0, 0.2427], ["O", "6c", 0, 0, 0.318], ["O", "18f", 0.0106, 0.3618, 0.8879]], "relaxed_in": "r²SCAN+U (U = 2.4 eV on Ni and 1 eV on Cr)", "starting_structure": "a calculated one from the Alexandria database"}, "values": {"conductivity_W_per_m_K": 2.7, "conductivity_by_axis_W_per_m_K": {"a": 3.1, "b": 3.1, "c": 1.9}, "isotopically_pure_conductivity_W_per_m_K": 2.7, "conductivity_in_100_nm_grains_W_per_m_K": 2.1, "conductivity_by_axis_within_one_100_nm_grain_W_per_m_K": {"a": 2.5, "b": 2.5, "c": 1.5}, "frequency_below_which_heat_is_carried_in_100_nm_grains_cm-1": {"50%": 67, "90%": 213}, "percent_of_heat_by_the_lowest_three_branches_in_100_nm_grains": 59, "lattice_thermal_diffusivity_mm2_per_s": 1.2, "isochoric_heat_capacity_MJ_per_m3_K": 2.3, "heat_carriers": {"median_free_path_nm": 16, "median_speed_km_per_s": 2.3, "median_lifetime_ps": 5.9, "percent_of_heat_capacity_that_carries_half_the_heat": 1.0}, "frequency_below_which_heat_is_carried_cm-1": {"50%": 52, "90%": 184}, "percent_of_heat_by_frequency_cm-1": {"0 to 50": 47, "50 to 100": 26, "100 to 150": 12, "150 to 200": 6, "200 to 250": 3, "250 to 300": 2, "over 300": 3}, "percent_of_heat_by_branch": {"1": 24, "2": 21, "3": 22, "4": 5, "5": 5, "6": 5, "7 to 36": 18}, "modes_that_carry_the_most_heat": [{"branch": 3, "at": "q = (1/9, 0, 0)", "equivalent_wavevectors": 6, "frequency_cm-1": 43, "speed_km_per_s": 5.0, "lifetime_ps": 10, "percent_of_heat": 4.7}, {"branch": 2, "at": "q = (1/9, 0, 1/3)", "equivalent_wavevectors": 6, "frequency_cm-1": 25, "speed_km_per_s": 2.5, "lifetime_ps": 43, "percent_of_heat": 4.0}, {"branch": 2, "at": "q = (1/9, 0, 0)", "equivalent_wavevectors": 6, "frequency_cm-1": 26, "speed_km_per_s": 3.2, "lifetime_ps": 21, "percent_of_heat": 3.9}, {"branch": 1, "at": "q = (1/9, 0, 1/3)", "equivalent_wavevectors": 6, "frequency_cm-1": 23, "speed_km_per_s": 2.3, "lifetime_ps": 42, "percent_of_heat": 3.3}, {"branch": 3, "at": "q = (0, 1/9, 1/3)", "equivalent_wavevectors": 6, "frequency_cm-1": 44, "speed_km_per_s": 4.2, "lifetime_ps": 12, "percent_of_heat": 3.3}, {"branch": 3, "at": "q = (0, 0, 1/3)", "equivalent_wavevectors": 2, "frequency_cm-1": 20, "speed_km_per_s": 3.9, "lifetime_ps": 61, "percent_of_heat": 3.0}, {"branch": 1, "at": "q = (1/9, 0, 0)", "equivalent_wavevectors": 6, "frequency_cm-1": 25, "speed_km_per_s": 3.0, "lifetime_ps": 17, "percent_of_heat": 2.9}, {"branch": 1, "at": "q = (0, 1/9, 1/3)", "equivalent_wavevectors": 6, "frequency_cm-1": 28, "speed_km_per_s": 3.1, "lifetime_ps": 18, "percent_of_heat": 2.5}], "heat_capacity_weighted_anharmonic_linewidth_percent_of_frequency": 2.2, "cubic_forces_at_classical_thermal_displacements_percent_of_harmonic": 14, "four_phonon_percent_of_heat_carrying_phonons_scattering": 9, "tunnelling_percent_of_conductivity": 9}, "ground_state": {"method": "r²SCAN+U", "program": "dft", "energy_above_hull_meV_per_atom": 31, "magnetic_order": "ferromagnetic", "kind_of_order_is_decided_in_this_method": false}, "notes_on_the_results": {"notes": ["The conductivity would be 10% higher without four-phonon scattering, and unchanged in the relaxation-time approximation.", "Our own correction for the longest sound waves, which phono3py's mesh samples poorly, gives 12% of the conductivity.", "The grains' walls are taken to scatter every phonon. The conductivity in grains includes 0.25 W/(m K) of tunnelling, which was calculated again with the walls' scattering added to the modes' widths. The values by axis within one grain include tunnelling.", "Tunnelling isn't calculated again for the mean values without four-phonon scattering and with one isotope of each element, but is held at 0.25 W/(m K).", "By the fitted force constants, the lowest optical mode at Γ is 94 cm⁻¹, moving the atoms mostly perpendicular to c, with 65% of its kinetic energy on Ba, 15% on O (15% on O2) and 11% on Ni; and the lowest mode of the waves that double the cell, at q = (0, 1/2, 1), is 57 cm⁻¹, moving the atoms mostly along c, with 82% of its kinetic energy on Ba. A mode can be low because its atoms are heavy, so these shares needn't show which atom is held most loosely.", "A separate calculation of its harmonic spectrum, by frozen waves, found no imaginary mode at its own wavevectors.", "The remaining notes are on the crystal's structure and ground state.", "The magnetic order is undecided, since the lowest states are too close to rank with confidence."]}, "run_times": {"this_property": ["Drawing of randomly displaced supercells: 2 s on 4 vCPUs (AMD EPYC).", "r²SCAN+U single point, 118 runs (spin-polarised): from 12 s (36 atoms, 2×2×2 k-mesh) to 51 s (60 atoms, 12 k-points) on 16 vCPUs, summing to 41 min.", "r²SCAN+U single point, 4 runs (36 atoms, 6 k-points, spin-polarised): 26 to 30 s each on 4 vCPUs (AMD EPYC), summing to 1.9 min.", "PBEsol+U single point, 2 runs (12 atoms, spin-polarised): 11 s (81 k-points) and 21 s (256 k-points) on 4 vCPUs (AMD EPYC).", "PBEsol+U relaxation (12 atoms, 81 k-points, spin-polarised, 6 steps): 15 s on 4 vCPUs (AMD EPYC).", "PBEsol+U single point with band energies, 2 runs (12 atoms, 256 k-points, spin-polarised): 14 s (bands at 80 k-points) and 15 s (bands at 77 k-points) on 16 vCPUs (AMD EPYC).", "PBEsol+U DFPT permittivity and Born charges with their ground state (12 atoms, 108 k-points, further k-points of its own for the field's response, spin-polarised): 25 s on 16 vCPUs (AMD EPYC).", "phono3py and FourPhonon, phonon Boltzmann transport with three-phonon scattering and randomly sampled four-phonon processes, after a fit of force constants to given forces (12 atoms, 729 three-phonon q-points): 6.2 min on 16 vCPUs (AMD EPYC).", "Together these used 13 vCPU-hours."]}}